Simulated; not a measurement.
{"formula": "Fe", "space_group": "Im-3m", "property": "the elastic constants, and the bulk, shear and Young's moduli", "method": {"name": "small strains, starting from the crystal as relaxed in r²SCAN+D4", "program": "our DFT code", "run_in": "r²SCAN+D4", "as_run": ["Our DFT code strained the relaxed crystal, in r²SCAN+D4."], "in_general": "The cell is strained slightly along each independent direction, its atoms are relaxed, and the elastic constants are read from the stresses, in the ground state's own method and magnetic order. The moduli are Hill's means for a dense polycrystal at 0 K. They say how a perfect crystal gives at first, and nothing of when it yields or breaks. Our DFT code, VASP or ABINIT gives the forces and stresses, and our own scripts fit the constants to them. Outside our DFT code they also relax the atoms, and they correct VASP's stress for its cutoff."}, "notes": ["Our DFT code strained the relaxed crystal, in r²SCAN+D4."], "structure": {"cell": {"a": 2.86}, "sites": [["Fe", "2a", 0, 0, 0]], "relaxed_in": "r²SCAN+D4", "starting_structure": "a measured one from the Crystallography Open Database"}, "values": {"bulk_modulus_in_GPa": 180, "shear_modulus_in_GPa": 68, "Young's_modulus_in_GPa": 181}, "notes_on_the_results": {"notes": ["Elastic constants in GPa (atoms relaxed under strains of about 2%): C₁₁ = 230, C₁₂ = 156, C₄₄ = 101.", "A polycrystal, by Hill's mean: bulk modulus 180 GPa, shear modulus 67.9 GPa, Young's modulus 181 GPa, Poisson's ratio 0.33.", "A scan of these strained cells with the program dftd4 found no sharp step in D4."]}, "run_times": {"this_calculation": ["Our DFT code, r²SCAN+D4 relaxation in a fixed cell for the elastic constants, 2 runs (1 atom, 33×33×33 k-mesh, spin-polarised, 1 step): 18 to 19 s each on 16 vCPUs (AMD EPYC).", "Our DFT code, r²SCAN+D4 relaxation in a fixed cell for the elastic constants (1 atom, 33×33×33 k-mesh, spin-polarised, 1 step): 13 s on 4 vCPUs (AMD EPYC).", "dftd4, D4 dispersion coefficients under strain (1 atom): 1 s on 4 vCPUs (Intel Xeon).", "Together these used 11 vCPU-minutes."]}}